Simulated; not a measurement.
{"formula": "CaRuO3", "space_group": "Pnma", "property": "phonon-limited electrical resistivity", "method": {"name": "An attempt at harmonic phonons and their coupling to each spin's electrons by linear response in PBEsol, without spin–orbit coupling, and then at the Boltzmann equation with the spins held as they came out, whose result our own script scales to the converged plasma energies", "program": "dft"}, "notes": ["Magnons and disorder of the spins are left out. They add to the resistivity and mix the two spins' currents, the more so the nearer the ordering temperature is, which isn't calculated here.", "These numbers are for spins that are held in order, which can itself make directions differ. If the real crystal orders only below 300 K, or not at all, then at 300 K its current isn't polarised, and any disordered moments may scatter more than the phonons do.", "It's in PBEsol since we don't run r²SCAN's linear response on magnets.", "The remaining notes are on the crystal's structure and ground state.", "Without a U, r²SCAN can turn an insulating oxide or halide with moments into a metal.", "r²SCAN can give a metal moments that are too large, or that the real one lacks, and can choose the wrong order."], "caution": "Some of these results are doubtful; see the notes after them.", "structure": {"cell": {"a": 5.548, "b": 7.655, "c": 5.337}, "sites": [["Ca", "4c", 0.0599, 0.25, 0.4836], ["Ru", "4a", 0, 0, 0], ["O", "4c", 0.4734, 0.25, 0.5963], ["O", "8d", 0.2023, 0.5481, 0.6975]], "relaxed_in": "r²SCAN", "starting_structure": "a measured one from the Crystallography Open Database"}, "values": {"resistivity_300K_microohm_cm": null}, "ground_state": {"method": "r²SCAN", "program": "dft", "energy_above_hull_meV_per_atom": 0, "magnetic_order": "ferromagnetic"}, "notes_on_the_results": {"notes": ["No value is given. PBEsol loses or turns 53% of its moments, so the response would be of another state than the ground state's. Either state may be the real one.", "Its moments change by 36% with the smearing and k-points of the linear response, so they are too fragile for it. The run's numbers follow all the same. They may be far off.", "The DFT code relaxed the crystal again in PBEsol, starting from the ground state's magnetic order, where its volume is 2.3% smaller. The moments within its atoms' spheres are 52% below the ground state's, and its net moment is 0.99 μB per formula unit, against the ground state's 2.00. Linear response gave its harmonic phonons and their coupling to each spin's electrons, on a mesh that stands for a supercell 13 Å wide.", "With the spins held as they came out, the Boltzmann equation gives a perfect crystal 190 μΩ cm from phonons at 300 K, as the inverse of its mean conductivity. It is 201 along a, 159 along b and 222 along c. The mean free path, weighted by the current, is 1.16 nm. That is so short that a real crystal's resistivity would begin to saturate.", "Carriers, in PBEsol: those of the majority spin have a plasma energy of 1.47 eV and 0.46 states per eV per atom, with λ = 0.93 and λ_tr = 1.09. Those of the minority have a plasma energy of 1.84 eV and 0.47 states per eV per atom, with λ = 1.43 and λ_tr = 1.32. λ_tr counts each collision by how much it turns the current.", "By Ziman's formula, each spin's conductivity goes as its plasma energy squared over λ_tr. If only phonons scatter, and no collision flips a spin, the current's spin polarisation is then −17% in the mean over directions, and runs from −26% to −7% with the direction.", "By Drude's formula, the resistivity is scaled from the plasma energies on the Fermi surface's mesh to the converged ones. On half as many points along each axis of that mesh, it differs by up to 3%. For a spin that carries much of the current, the density of states on the mesh for the Fermi surface is 7% above the converged one, so λ is probably about as much too high. The phonons' own mesh wasn't refined. At q = (0, 0.5, 0), q = (0, 0.5, 0.5), q = (0.5, 0.5, 0) and q = (0.5, 0.5, 0.5) in the reciprocal axes of the cell that is given, where a distortion would double the primitive cell, the phonons are merely interpolated, so an instability there could be missed.", "The remaining notes are on the crystal's structure and ground state.", "The ground state leaves out spin–orbit coupling, which is strong on Ru, and can change or remove the moments, and with them the order and any gap."], "on_the_method": {"known_error": "It leaves out magnons and disorder of the spins, and in our tests it gave 0.24 to 0.79 times the measured resistivities of seven magnets that are ordered at 300 K, and Fe's current a polarisation of 21%, against 77% measured in a film (arXiv:2412.20531). Those runs had passed the checks that this one failed."}}, "run_times": {"this_property": ["PBEsol single point (20 atoms, 36 k-points, spin-polarised): 19 s on 4 vCPUs (Intel Xeon).", "PBEsol single point (20 atoms, 420 k-points, spin-polarised): 11 s on 16 vCPUs (AMD EPYC).", "PBEsol relaxation (20 atoms, 180 k-points, spin-polarised, 10 steps): 27 s on 16 vCPUs (AMD EPYC).", "PBEsol DFPT electron–phonon coupling with its ground state and Boltzmann resistivity (20 atoms, 216 k-points, 8-point q-mesh, 4,096-point fine k- and q-mesh, spin-polarised): 2.3 h on 60 vCPUs (Intel Xeon).", "Together these used 138 vCPU-hours."]}}